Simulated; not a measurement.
{"film": "amorphous Ga–Zn oxide (Ga:Zn = 1:1)", "defect": "one Cl in place of an O", "series": "Cl atoms in place of O in amorphous Ga–Zn oxide (Ga:Zn = 1:1), from site to site", "method": "Plane-wave PAW DFT in our DFT code, at the one k-point (¼, ¼, ¼) and at the film's own fixed lattice. r²SCAN found the structures, with the middle of a smooth cutoff at 330 eV in the searches and then at 540 eV. HSE06, DD-PBE0 and HISS are single points at those structures, at 510 eV. DD-PBE0 has 1/ε∞ = 0.306 of exact exchange, by the film's calculated ε∞, and HISS is a double range-separated hybrid. An even number of electrons was relaxed without spin, and then tested for a lower magnetic state in r²SCAN, but not in the hybrids. \"HSE06, relaxed\" is no single point, but has each structure converged again in HSE06. At each charge DFT relaxed starting structures about the site. Where a first round of those gave a form of the wanted sort, with an even number of electrons, a learned potential proposed more. The lowest form of that sort was taken, which needn't be the lowest in the cell. Where hops were searched, it then settled, step by step, into any lower minimum that it reaches with its charge kept, either over less than 0.2 eV or, if that minimum is no hop away, by a way no higher than its lowest hop. The film wasn't annealed about it. At +1 it's the ion Cl⁻ at the chosen O's site, or within 2.5 Å of it. At −1, r²SCAN searched for a form that traps two further electrons on metals, of which one lies within 4.2 Å of that site or of the ion. Where there is none, or the level (+1/−1) lies over the conduction edge, it's a shallow donor as far as this search shows, and any such trap is at most metastable. Its starts had the ion at or beside its site, so that form and level are for an ion that has had no time to diffuse away. Parting into a neutral vacancy and a distant ion is often lower, and is estimated apart, where both were calculated. That adds the vacancy's formation energy to that of the added ion that is its cell's lowest in r²SCAN, with no interaction or barrier. Charge 0 wasn't searched, since all three traps of one electron that we tested gave it to the band in a larger cell. A formation energy has the Fermi level at the same method's conduction edge, counts Cl from ½Cl₂ and O from ½O₂ at rest, and has Kumagai and Oba's correction for a charge's images. A level (q/q′) is the Fermi level at which those charges' lowest forms tie. Unless they say otherwise, levels are counted from the same method's conduction edge in the perfect cell, with its atoms at rest, so a positive one is in the band. The valence edge is that cell's highest filled level, and a level under it means that the holes would rather be in the band. Two charges' forms may lie at different places, and what is calculated from both then includes the energy of that move. The edges are from a 2×2×2 mesh through Γ. Electrons that spread over more than a quarter of the atoms are the band's, and give no value. Atoms' charges and spins, lengths and harmonic wavenumbers are r²SCAN's, the last with all but the defect's own atoms held. A free energy adds the ideal gases, those atoms' modes and an O₂'s spin states, less the chosen O's three modes for each O of the film that those atoms include or replace, and no other change in the film's vibrations or edges. To see whether the glass itself had relaxed, each of r²SCAN's forms was undone and relaxed, which can miss a gain. A form one hop away wasn't, and may include one. It's the end of a hop that was recorded, and others may end lower. In, Ga and Zn count as bonded to O, F or N within 2.65, 2.35 and 2.5 Å, and to Cl within 0.35 more. Two anions are bonded within 2.1 Å, or 2.3 with Cl. A metal's count of O leaves out an added O₂. Its bond to O is broken or made if it passes that length by 0.15 Å on both sides. Coordinates are in Å from the middle of the defect's anions, or from the O that has most of a lone hole, as are a form's distances to the chosen site and to other forms. The film's change leaves out any atom that is added or taken out, with its bonds.", "film's_making": "The film is modelled by 8 cubic, periodic and stoichiometric cells of 162 atoms, with no surface and no hydrogen of their own. A learned potential cooled each from a melt, at 10 K/ps from 1,900 to 700 K, at no pressure. r²SCAN relaxed the cells to zero pressure, though a cube keeps a shear stress of about 1 GPa, and aged them: it put a vacancy (neutral, and +2) or a proton at each O, or a hydride beside each metal atom, relaxed, undid that and relaxed again, and kept any form that was over 0.04 eV lower with no O–O or metal–metal bond. A wider search can still find lower ones. A sputtered or ALD film isn't made so, and its structure may differ.", "known_errors": "At 30 sites of ten such defects in three compositions, r²SCAN's search was repeated with up to twice the starts and other random shakes. Of their 55 forms, 51 kept their energy within 0.05 eV. The other four differed by 0.3 to 0.5 eV (20 to 35% of r²SCAN's mean gap), two each way, so a search can miss a lower form. The two that fell were among the five traps beside F or Cl, so the level (+1/−1) may well be too high, there by 0.15 eV. In cells four times as large, relaxed again in r²SCAN at the lower cutoff and with no new search, 55 formation energies moved by 0.13 eV, and 39 levels by 0.12 (root mean squares; both about 9% of that gap). Those of charged added O, of two holes and of two trapped electrons moved by up to 0.5. At the same structures, 16 r²SCAN levels differed in VASP by 0.04 eV, and 47 formation energies by 0.08 (root mean squares; 3 and 6% of that gap). At 15 sites this defect's formation energy at +1 was higher there, by 0.13 eV (9%) on average, for a reason that we haven't traced. From each method's conduction edge, 27 two-electron levels of added O, and of N, F or Cl in an O's place, lay on average 0.60 eV higher in r²SCAN than in the RPA with G₀W₀'s edge, and 0.42 higher in HSE06 (20 and 14% of G₀W₀'s gap). DD-PBE0's and HISS's differed from the RPA's by 2 and 4% of it (root mean squares).", "lab_check": "No energy or level of this defect in an amorphous film was compared with a measurement, so those and their trends with composition are unchecked. In crystals, the enthalpies of making ZnCl₂, GaCl₃ and InCl₃ from their metals' oxides and Cl₂, with O₂ given off, were compared with measured ones, at 298 K and with r²SCAN's harmonic modes. HSE06's were 0.06 eV off for each Cl (a root mean square; 25% of these small enthalpies), within our bar of 0.2 eV, r²SCAN's 28%, DD-PBE0's 24% and HISS's 9%. HSE06's changes between metals were off by 12% of the measured changes, within our bar of 50%. None has dispersion, which would lower these open crystals, so errors may cancel there. HSE06's gap of amorphous InGaZnO₄ is 21% under measured ones, and DD-PBE0's and HISS's are 8 to 9% over.", "cell": {"atoms": "Ga36 Zn36 O90", "side_Å": 12.61, "film's_density_g/cm³": 5.17}, "site": "cell 1, site 138 (Ga2Zn2), an O that was chosen at random, apart from its cell's others", "that_O_in_the_perfect_film": {"its_metals_(and_how_many_O_each_has)": "Ga at 1.92 Å (4 O), Ga at 1.96 Å (4 O), Zn at 2.00 Å (4 O), Zn at 2.21 Å (4 O)", "Bader_charge_e": -1.32, "electron's_potential_energy_over_the_mean_at_O_eV": -0.34, "atoms_within_3.5_Å_of_it_xyz": "O 0.00 0.00 0.00; Ga 0.65 1.45 -1.08; Ga -1.58 0.54 1.01; Zn -1.11 -1.00 -1.33; Zn 0.52 -1.09 1.85; O -2.69 0.09 -0.34; O 2.03 1.88 0.05; O -1.28 -0.54 2.47; O -0.72 2.55 -1.52; O -1.36 -2.70 -0.48; Zn 3.01 0.20 0.71; O -1.47 2.24 1.60; O 1.06 0.94 -2.83; O 2.10 -0.13 2.45; O 1.03 -2.93 1.52"}, "cell's_gap_eV": {"r²SCAN": 1.7, "HSE06": 2.92, "DD-PBE0": 4.19, "HISS": 3.87, "HSE06, relaxed": 2.95}, "calculated_static_permittivity_in_the_correction": 10.8, "charges": [{"charge": "+1", "starting_structures": "26", "it_is": "a chloride ion", "its_anions": [{"atom": "Cl", "its_metals_(and_how_many_O_each_has)": "Zn at 2.46 Å (3 O), Ga at 2.54 Å (3 O), Zn at 2.58 Å (3 O), Zn at 2.81 Å (4 O)", "Bader_charge_e": -0.65}], "from_the_chosen_site_Å": 0.52, "film's_change": {"furthest_move": "Zn by 1.19 Å", "move_over_0.5_Å": "1 Zn, 1 Ga and 2 O", "bonds_broken": "1 Zn–O", "bonds_made": "1 Ga–O and 1 Zn–O"}, "atoms_within_3.5_Å_xyz": "Cl 0.00 0.00 0.00; Zn -0.90 -1.52 -1.72; Ga -2.00 0.78 1.35; Zn 0.25 -0.89 2.41; Zn 2.59 0.59 0.92; O 1.69 2.35 0.32; O -1.58 -2.51 -0.25; Ga 0.72 2.81 -1.16; O -1.55 -0.24 2.80; O -3.23 0.36 0.17; O 1.81 0.20 2.73; O 3.12 -0.10 -1.02; O 0.74 -2.67 1.87; O -1.07 2.92 -1.32; O -1.42 -0.25 -3.08", "its_own_atoms'_wavenumbers_cm⁻¹": [226, 175, 142], "formation_energy_eV": {"r²SCAN": 1.52, "HSE06": 1.94, "DD-PBE0": 2.46, "HISS": 2.47, "HSE06, relaxed": 1.95}, "of_which_the_images'_correction_in_r²SCAN_eV": 0.13, "to_add_for_a_free_energy_eV": {"against": "1 bar of Cl₂ and 0.2 bar of O₂", "100 °C": -0.06}}, {"charge": "−1", "starting_structures": "45, of which 24 shared their charge with a band, or had no bond to hold it", "it_is": "a chloride ion, with two electrons trapped near it", "its_anions": [{"atom": "Cl", "its_metals_(and_how_many_O_each_has)": "Zn at 2.43 Å (3 O), Zn at 2.52 Å (3 O), Zn at 2.56 Å (3 O), Zn at 2.64 Å (4 O)", "Bader_charge_e": -0.67}], "trapped_electrons": {"of_the_highest_filled_level": "Ga with 3 O has 20% (and gains 0.78 e), Ga with 3 O has 13% (and gains 0.43 e)", "closest_of_those_metals": "Ga–Ga at 2.52 Å, against 5.43 in the perfect film"}, "from_the_chosen_site_Å": 2.22, "film's_change": {"furthest_move": "Ga by 2.72 Å", "move_over_0.5_Å": "3 Ga, 6 Zn and 10 O", "bonds_broken": "5 Ga–O and 5 Zn–O", "bonds_made": "4 Ga–O and 6 Zn–O"}, "atoms_within_3.5_Å_xyz": "Cl 0.00 0.00 0.00; Zn -1.69 -0.47 -1.68; Zn 2.08 -1.30 0.57; Zn -0.85 0.51 2.36; Zn 1.46 2.08 0.71; O 2.29 1.29 -1.20; O -2.71 -1.10 -0.21; O -0.99 -1.40 2.41; Zn -1.67 -2.40 0.79; O 0.72 1.62 2.52; O 0.55 -0.39 -3.03; O 2.27 -1.78 -1.30; Ga 2.24 -0.23 -2.29; Ga -1.83 2.33 -1.37; O 2.96 -0.01 1.65; O -0.20 2.49 -2.33", "its_own_atoms'_wavenumbers_cm⁻¹": [229, 214, 146], "trapped_electrons'_Kohn–Sham_level_from_the_conduction_edge_eV": {"r²SCAN": -1.04, "HSE06": -1.85, "DD-PBE0": -2.99, "HISS": -2.53, "HSE06, relaxed": -1.83}, "formation_energy_eV": {"r²SCAN": 2.5, "HSE06": 2.36, "DD-PBE0": 1.83, "HISS": 2.16, "HSE06, relaxed": 2.33}, "of_which_the_images'_correction_in_r²SCAN_eV": 0.11, "to_add_for_a_free_energy_eV": {"against": "1 bar of Cl₂ and 0.2 bar of O₂"}}], "between_the_charges'_forms_in_r²SCAN_Å": {"+1 and −1": 1.8}, "levels_from_the_conduction_edge_eV": {"(+1/−1)": {"r²SCAN": 0.49, "HSE06": 0.21, "DD-PBE0": -0.31, "HISS": -0.15, "HSE06, relaxed": 0.19}}, "stablest_of_these_charges_at_the_conduction_edge,_before_any_hop": {"r²SCAN": "+1", "HSE06": "+1", "DD-PBE0": "−1", "HISS": "−1", "HSE06, relaxed": "+1"}, "those_methods_agree_on_it": false, "formation_energy_of_this_site's_bare_vacancy,_before_any_settling_elsewhere,_by_charge_eV": {"+2": {"r²SCAN": 4.81, "HSE06": 5.21, "DD-PBE0": 6.35, "HISS": 6.36, "HSE06, relaxed": 5.24}, "0": {"r²SCAN": 4.47, "HSE06": 4.34, "DD-PBE0": 4.48, "HISS": 4.82, "HSE06, relaxed": 4.34}}, "energy_of_filling_it_from_½Cl₂,_with_electrons_at_the_conduction_edge_eV": {"from charge 0 to +1": {"r²SCAN": -2.95, "HSE06": -2.41, "DD-PBE0": -2.02, "HISS": -2.35, "HSE06, relaxed": -2.39}, "from charge +2 to +1": {"r²SCAN": -3.28, "HSE06": -3.28, "DD-PBE0": -3.9, "HISS": -3.89, "HSE06, relaxed": -3.29}}, "if_it_parts_into_that_vacancy_and_a_distant_ion": {"added_ions_compared_in_this_cell": 1, "formation_energy_of_the_lowest_at_−1_eV": {"r²SCAN": -1.11, "HSE06": -0.99, "DD-PBE0": -1.53, "HISS": -1.33, "HSE06, relaxed": -1.01}, "its_sum_with_the_neutral_vacancy's_eV": {"r²SCAN": 3.36, "HSE06": 3.35, "DD-PBE0": 2.95, "HISS": 3.49, "HSE06, relaxed": 3.32}, "that_sum_over_the_searched_form_at_−1_eV": {"r²SCAN": 0.86, "HSE06": 1.0, "DD-PBE0": 1.11, "HISS": 1.33, "HSE06, relaxed": 0.99}, "level_(+1/−1)_with_that_sum,_from_the_conduction_edge_eV": {"r²SCAN": 0.92, "HSE06": 0.71, "DD-PBE0": 0.25, "HISS": 0.51, "HSE06, relaxed": 0.69}}, "notes": ["At charge −1 the ion lies 2.2 Å from its site, so that form may be better seen as an added ion near a neutral vacancy.", "At charge −1, the film doesn't go back once the defect is undone, but in r²SCAN stays 0.49 eV over where it began.", "In r²SCAN, HSE06 and relaxed HSE06 it's a shallow donor here, unless the ion can leave its site behind, and this form at −1 is at most metastable."], "note_on_the_runs": "A run of rough relaxations has up to four, with the time of all and the steps of the longest.", "run_times": ["rough r²SCAN relaxations of a search, in our DFT code, 36 runs (162 atoms): 52 to 1,510 s each on 4 vCPUs (AMD EPYC, Intel Xeon).", "relaxations with a learned potential, and not DFT (162 atoms): 6 s on one shared H100.", "r²SCAN relaxation and single point, in our DFT code, 4 runs (162 atoms): 249 to 581 s each on 8 vCPUs (Intel Xeon).", "single points in HSE06, DD-PBE0, HISS, with the search for lower states, in our DFT code, 3 runs (162 atoms): 41 to 66 s each on one H100.", "HSE06 relaxation and single point, in our DFT code, 3 runs (162 atoms): 24 to 27 s each on one H100.", "r²SCAN force constants by finite differences, in our DFT code, 3 runs (162 atoms): 166 to 646 s each on 8 vCPUs (AMD EPYC, Intel Xeon).", "the molecule Cl₂ in each method, with its modes, in our DFT code (2 atoms): 325 s on 8 vCPUs (Intel Xeon).", "the molecule O₂ in each method, in our DFT code (2 atoms): 79 s on one H200.", "single points in r²SCAN, HSE06, DD-PBE0, HISS, with the search for lower states, in our DFT code (162 atoms): 133 s on one H100.", "single points in HSE06, with the search for lower states, in our DFT code (162 atoms): 36 s on one H100."]}